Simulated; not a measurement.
{"formula": "Os", "space_group": "P6_3/mmc", "property": "sound speeds, the Debye temperature, and rough estimates of the thermal conductivity", "method": {"name": "Christoffel's equation for sound, starting from the crystal as relaxed in LDA", "program": "dft", "run_in": "LDA", "by_quantity": ["Debye temperature, longitudinal speed of sound, transverse speed of sound: LDA, from the elastic constants"], "in_general": "The elastic constants, from strained cells in the ground state's own method, give the speeds and the Debye temperature. Cahill's model gives the conductivity of a glass, and Slack's formula a rough one for the crystal, with no scattering calculated and the anharmonicity guessed from Poisson's ratio. In our test on 51 measured crystals, with r²SCAN's elastic constants, Slack's was typically off by a factor of 2.6, either way. The ground state's own program gives the stresses. Our own scripts fit the elastic constants to them, and apply the published formulas."}, "structure": {"cell": {"a": 2.716, "c": 4.289}, "sites": [["Os", "2c", "1/3", "2/3", 0.25]], "relaxed_in": "LDA", "starting_structure": "a measured one from the Crystallography Open Database"}, "values": {"longitudinal_sound_speed_of_a_polycrystal_in_km/s": 6.03, "shear_sound_speed_of_a_polycrystal_in_km/s": 3.54, "Debye_mean_of_the_sound_speeds_in_km/s": 3.93, "highest_sound_speed_in_any_direction_in_km/s": 6.31, "lowest_sound_speed_in_any_direction_in_km/s": 3.5, "acoustic_impedance_of_a_polycrystal_in_MRayl": 139.0, "Debye_temperature_from_the_elastic_constants_in_K": 489, "least_lattice_thermal_conductivity_at_300_K_by_Cahill's_model_in_W/(m_K)": 1.09, "lattice_thermal_conductivity_at_300_K_by_Slack's_formula_in_W/(m_K)": null}, "notes_on_the_results": {"notes": ["Sound, from the elastic constants by the DFT code's LDA: in a polycrystal 6.03 km/s lengthwise and 3.54 in shear, from a bulk modulus of 451 GPa, a shear modulus of 290 GPa and a density of 23.06 g/cm³. Its acoustic impedance is 139.0 MRayl.", "The three waves' speeds in km/s are 5.97, 3.50 and 3.50 along a; 6.31, 3.50 and 3.50 along c. Over all directions they range from 3.50 to 6.31.", "Debye temperature: 489 K, from a mean speed of 3.93 km/s, which is over the single crystal's directions and weights the slowest waves most.", "Cahill's model gives 1.09 W/(m K) at 300 K for the conductivity that its lattice would have as a glass, which is roughly the least that it could have.", "In LDA it is a metal, whose electrons carry and scatter heat, so Slack's estimate is left out."]}, "run_times": {"this_calculation": ["LDA relaxation in a fixed cell for the elastic constants, 2 runs (2 atoms, 17,100 k-points, 1 step): 8 s each on 4 vCPUs (Intel Xeon).", "LDA relaxation in a fixed cell for the elastic constants, 2 runs (2 atoms, 17,100 k-points, 3 steps): 18 to 60 s each on 16 vCPUs.", "Together these used 22 vCPU-minutes."]}}